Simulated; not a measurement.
{"formula": "VNiRh6", "space_group": "I4/mmm", "property": "relaxed structure and formation energy", "method": {"name": "r²SCAN", "program": "dft", "known_error": "On alloys and other crystals with few anions or none in our tests, it missed measured formation enthalpies by 0.05 eV per atom and volumes by 1.5% on average. Its competing phases and elements may have used any of our builds. Put on one zero, their energies agreed within 0.13 meV per atom in nine of ten, but about one magnetic run in fifty ended in another state."}, "notes": ["A learned potential took the relaxation's first steps, and DFT finished it. No distortion of lower symmetry was looked for, except any that an order of spins or orbitals brings, so the crystal may be unstable against one.", "The hull is built from a list of measured and predicted phases of these elements, in the same method. Most of those were relaxed by a learned potential and then loosely by DFT, which in a few left the potential's cell as it was.", "In our tests the cohesive energies of 22 transition metals missed by 0.4 eV per atom on average, and a compound carries its elements' errors in proportion.", "The states at the Fermi level are averaged over about 0.1 eV.", "A label such as Rh1 counts that element's sites, in the structure's order.", "The formation energy is relative to bcc V, ferromagnetic fcc Ni and fcc Rh.", "Our list of phases has no other structure of this formula, so none was compared."], "structure": {"cell": {"a": 3.774, "c": 14.816}, "sites": [["V", "2a", 0, 0, 0], ["Ni", "2b", 0, 0, 0.5], ["Rh", "4e", 0, 0, 0.2546], ["Rh", "8g", 0, 0.5, 0.1184]], "relaxed_in": "r²SCAN", "before_relaxation": {"source": "a calculated one from the Alexandria database", "space_group": "I4/mmm", "cell": {"a": 3.822, "c": 14.981}, "sites": [["V", "2a", 0, 0, 0], ["Ni", "2b", 0, 0, 0.5], ["Rh", "4e", 0, 0, 0.2546], ["Rh", "8g", 0, 0.5, 0.1185]]}}, "values": {"formation_energy_eV_per_atom": -0.191, "energy_above_hull_meV_per_atom": 27, "cohesive_energy_eV_per_atom": 5.44, "band_gap_eV": 0.0, "states_at_fermi_level_per_eV_per_atom": 1.11, "unenhanced_sommerfeld_coefficient_mJ_per_K2_per_mol_of_atoms": 2.62, "density_g_per_cm3": 11.44, "volume_Å3_per_atom": 13.19, "magnetic_order": "none", "dimensions_of_bonding": 3, "is_polar": false, "nearest_neighbours_Å": {"Ni–Rh": 2.58, "V–Rh": 2.58, "Rh–Rh": 2.67}, "neighbours": {"V": "8 Rh at 2.58 Å and 4 Ni at 2.67 Å [cuboctahedron]", "Ni": "8 Rh at 2.58 Å and 4 V at 2.67 Å [cuboctahedron]", "Rh1": "12 Rh (8 at 2.67 and 4 at 2.76 Å) [cuboctahedron]", "Rh2": "2 V at 2.58 Å, 2 Ni at 2.58 Å and 8 Rh (6 at 2.67 and 2 at 2.76 Å) [cuboctahedron]"}, "shortest_distances_of_other_pairs_Å": {"V–V": 3.77, "Ni–Ni": 3.77}, "lowest_mixture_of_other_formulas": [{"formula": "VRh5", "space_group": "Cmmm", "share_of_atoms": 0.75, "formation_energy_eV_per_atom": -0.291, "structure_is_from": "OQMD"}, {"formula": "Ni4Rh", "space_group": "I4/m", "share_of_atoms": 0.156, "formation_energy_eV_per_atom": -0.002, "structure_is_from": "Alexandria"}, {"formula": "Rh", "share_of_atoms": 0.094}], "energy_above_that_mixture_meV_per_atom": 27}, "notes_on_the_results": {"notes": ["No lower state came from starting with parallel or opposed spins."]}, "run_times": {"relaxation_and_ground_state": ["The learned potential PET-OMat, first guess at the structure, which DFT may not use (8 atoms): 8 s on 4 vCPUs (Intel Xeon).", "r²SCAN single point, 19 runs (8 atoms): from 10 s (512 k-points, light settings) to 51 s (512 k-points, spin-polarised, light settings) on 4 vCPUs (AMD EPYC), summing to 6.8 min.", "r²SCAN relaxation (8 atoms, 400 k-points, 6 steps): 14 s on 4 vCPUs (AMD EPYC).", "r²SCAN single point with band energies (8 atoms, 512 k-points, bands at 184 k-points): 18 s on 4 vCPUs (AMD EPYC).", "Together these used 30 vCPU-minutes."]}}